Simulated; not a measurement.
{"material": "Ce(001) on TiC(001) (rock salt structure)", "family": "metal films on conducting carbides and nitrides", "design": {"metal": "Ce(001)", "substrate": "TiC(001)"}, "interface": "Ce(001) on TiC(001) (rock salt structure)", "metal_structure": "fcc", "model": "A clean film on a clean face, at 0 K. It is strained to a common cell with at least six of its atoms to a layer, and never to a smaller one or a multiple of that, even where the two lattices match, so it usually meets the face at many different sites. The work of adhesion is the work to part them, or twice the metal's surface energy if that is less. The contact angle follows from it by the Young–Dupré equation.", "method": "r²SCAN+rVV10 with PAW at 450 eV, in the DFT code. The learned potential PET-MAD searched for the face's reconstruction and the film's placing, and DFT relaxed the lowest that it found, with the ceramic's lower half held and the film's outer layers rigid. There is no dipole correction. Each material's crystal and surface energy, and an insulator's band edges, were calculated once beforehand, and aren't among this design's timed runs.", "check_against_measurements": {"summary": "The work of adhesion was compared with published wetting, mostly read at second hand (Samsonov 1980, Xiao 1996, Nicholas 1998, Frage 2002, and others). Nearly all is of liquid drops, whose works were divided by 0.78, the median ratio of the liquids' measured tensions to the calculated surface energies. Only six pairs on these crystals were scored, too few for a verdict. Changes between Ag, Cu, Co and Ni on TiN were 0.89 J/m² off, against 1.68 for predicting none. The one change of substrate was 2.7 J/m² off, against a single doubtful angle for Co on ZrN, so the least change is supported only for a change of metal. On TiN and TiC, Ag, Cu, Co and Sn came out 0.5 to 1.2 J/m² too high. Pairs that reacted in the laboratory or were disputed were left out, though some are allowed here, such as Co on TiC. The angle was not scored, and the height is unchecked. Those six are all on the rock salt structure. Two that were found later, Cu on Mo₂C and Ag on Ti₂SnC, were missed by 0.1 and 0.2 J/m². The second was calculated to wet fully, so its value is just twice silver's surface energy. The other structures are unchecked, as are films of Sb, Bi and compounds.", "properties": {"work of adhesion": {"bar": "missed, with an error in a change of 1.30 J/m² where at most 0.45 was allowed, on 4 independent changes where 8 were needed", "least_change_taken_as_resolved": "1.5 J/m²"}}}, "caution": "Some of these results are doubtful; see the notes after them.", "work_of_adhesion_J_per_m2": 2.45, "work_to_part_J_per_m2": 2.45, "work_to_part_before_sides_relax_J_per_m2": 2.94, "work_to_part_by_PET_MAD_J_per_m2": 2.4, "given_back_as_sides_relax_J_per_m2": {"film": 0.39, "ceramic": 0.1}, "contact_angle_degrees": 48, "metal_surface_energy_J_per_m2": 1.46, "ceramic_surface_energy_mean_of_both_faces_J_per_m2": 2.1, "first_layer_above_highest_ceramic_atom_angstrom": 2.23, "first_layer_to_nearest_ceramic_atom": {"Ce–C": {"least_angstrom": 2.51, "mean_angstrom": 2.52, "film_atoms": 8, "film_atoms_near_the_least": 8, "near_means_within_angstrom": 0.35}, "Ce–Ti": {"least_angstrom": 3.23, "mean_angstrom": 3.29, "film_atoms": 8, "film_atoms_near_the_least": 8, "near_means_within_angstrom": 0.35}}, "in_the_top_angstrom_of_a_cell_of_the_bare_face": "1 C and 1 Ti", "area_angstrom2": 84.0, "film_principal_strains": [-0.0082, -0.0082], "angle_as_laid_between_film_shortest_in_plane_bond_and_face_shortest_repeat_degrees": 45.0, "k_mesh": [3, 3, 1], "registry": "Every atom of the first layer ends atop one C of the ceramic, within 0.43 Å sideways.", "structure_relaxed_by_PET_MAD": {"cell_angstrom": [[9.166, 0.0, 0.0], [0.0, 9.166, 0.0], [0.0, 0.0, 27.252]], "elements": ["C", "C", "C", "C", "C", "C", "C", "C", "C", "Ti", "Ti", "Ti", "Ti", "Ti", "Ti", "Ti", "Ti", "Ti", "C", "C", "C", "C", "C", "C", "C", "C", "C", "Ti", "Ti", "Ti", "Ti", "Ti", "Ti", "Ti", "Ti", "Ti", "C", "C", "C", "C", "C", "C", "C", "C", "C", "Ti", "Ti", "Ti", "Ti", "Ti", "Ti", "Ti", "Ti", "Ti", "C", "C", "C", "C", "C", "C", "C", "C", "C", "Ti", "Ti", "Ti", "Ti", "Ti", "Ti", "Ti", "Ti", "Ti", "Ce", "Ce", "Ce", "Ce", "Ce", "Ce", "Ce", "Ce", "Ce", "Ce", "Ce", "Ce", "Ce", "Ce", "Ce", "Ce", "Ce", "Ce", "Ce", "Ce", "Ce", "Ce", "Ce", "Ce", "Ce", "Ce", "Ce", "Ce", "Ce", "Ce", "Ce", "Ce"], "positions_angstrom": [[1.528, 1.527, 5.5], [1.528, 4.582, 5.5], [1.528, 7.637, 5.5], [4.583, 1.527, 5.5], [4.583, 4.582, 5.5], [4.583, 7.637, 5.5], [7.639, 1.527, 5.5], [7.639, 4.582, 5.5], [7.639, 7.637, 5.5], [0.0, 9.166, 5.599], [0.0, 3.055, 5.599], [0.0, 6.11, 5.599], [3.056, 9.166, 5.599], [3.056, 3.055, 5.599], [3.056, 6.11, 5.599], [6.111, 9.166, 5.599], [6.111, 3.055, 5.599], [6.111, 6.11, 5.599], [0.0, 0.0, 7.687], [0.0, 3.055, 7.687], [0.0, 6.111, 7.687], [3.055, 0.0, 7.687], [3.055, 3.055, 7.687], [3.055, 6.111, 7.687], [6.111, 0.0, 7.687], [6.111, 3.055, 7.687], [6.111, 6.111, 7.687], [1.528, 1.528, 7.687], [1.528, 4.583, 7.687], [1.528, 7.638, 7.687], [4.583, 1.528, 7.687], [4.583, 4.583, 7.687], [4.583, 7.638, 7.687], [7.638, 1.528, 7.687], [7.638, 4.583, 7.687], [7.638, 7.638, 7.687], [1.528, 1.529, 9.869], [1.518, 4.595, 9.864], [1.516, 7.626, 9.866], [4.584, 1.526, 9.867], [4.587, 4.582, 9.868], [4.581, 7.636, 9.869], [7.64, 1.523, 9.869], [7.653, 4.592, 9.864], [7.65, 7.624, 9.866], [0.002, -0.008, 9.838], [0.002, 3.066, 9.837], [0.001, 6.113, 9.736], [3.054, 0.002, 9.83], [3.057, 3.059, 9.83], [3.048, 6.113, 9.837], [6.112, -0.002, 9.831], [6.115, 3.056, 9.83], [6.121, 6.112, 9.837], [9.164, -0.006, 12.079], [9.17, 3.063, 12.079], [9.168, 6.11, 12.816], [3.042, 0.006, 12.094], [3.06, 3.071, 12.091], [3.051, 6.115, 12.079], [6.109, -0.013, 12.095], [6.126, 3.055, 12.093], [6.118, 6.11, 12.079], [1.511, 1.544, 11.919], [1.557, 4.571, 11.915], [1.543, 7.665, 11.917], [4.586, 1.53, 11.909], [4.6, 4.604, 11.918], [4.571, 7.622, 11.92], [7.66, 1.515, 11.92], [7.627, 4.559, 11.914], [7.616, 7.655, 11.918], [11.994, 9.31, 14.573], [9.123, 8.609, 14.539], [11.665, 15.313, 14.536], [9.208, 12.787, 14.532], [6.336, 12.08, 14.571], [15.123, 8.944, 14.575], [6.663, 15.231, 14.532], [12.374, 12.449, 14.57], [13.744, 10.694, 16.878], [11.486, 8.374, 17.045], [13.758, 15.268, 16.416], [11.44, 12.947, 17.039], [9.16, 10.693, 16.405], [6.904, 8.427, 17.04], [9.164, 15.263, 17.335], [6.844, 13.002, 17.046], [11.458, 10.686, 19.442], [9.166, 8.394, 19.442], [11.458, 15.269, 19.442], [9.166, 12.977, 19.442], [6.875, 10.686, 19.442], [13.749, 8.394, 19.442], [6.875, 15.269, 19.442], [13.749, 12.977, 19.442], [13.749, 10.686, 21.752], [11.458, 8.394, 21.752], [13.749, 15.269, 21.752], [11.458, 12.977, 21.752], [9.166, 10.686, 21.752], [6.875, 8.394, 21.752], [9.166, 15.269, 21.752], [6.875, 12.977, 21.752]]}, "structure_relaxed_by_DFT": {"cell_angstrom": [[9.166, 0.0, 0.0], [0.0, 9.166, 0.0], [0.0, 0.0, 27.252]], "elements": ["C", "C", "C", "C", "C", "C", "C", "C", "C", "Ti", "Ti", "Ti", "Ti", "Ti", "Ti", "Ti", "Ti", "Ti", "C", "C", "C", "C", "C", "C", "C", "C", "C", "Ti", "Ti", "Ti", "Ti", "Ti", "Ti", "Ti", "Ti", "Ti", "C", "C", "C", "C", "C", "C", "C", "C", "C", "Ti", "Ti", "Ti", "Ti", "Ti", "Ti", "Ti", "Ti", "Ti", "C", "C", "C", "C", "C", "C", "C", "C", "C", "Ti", "Ti", "Ti", "Ti", "Ti", "Ti", "Ti", "Ti", "Ti", "Ce", "Ce", "Ce", "Ce", "Ce", "Ce", "Ce", "Ce", "Ce", "Ce", "Ce", "Ce", "Ce", "Ce", "Ce", "Ce", "Ce", "Ce", "Ce", "Ce", "Ce", "Ce", "Ce", "Ce", "Ce", "Ce", "Ce", "Ce", "Ce", "Ce", "Ce", "Ce"], "positions_angstrom": [[1.528, 1.527, 5.5], [1.528, 4.582, 5.5], [1.528, 7.637, 5.5], [4.583, 1.527, 5.5], [4.583, 4.582, 5.5], [4.583, 7.637, 5.5], [7.639, 1.527, 5.5], [7.639, 4.582, 5.5], [7.639, 7.637, 5.5], [0.0, 9.166, 5.599], [0.0, 3.055, 5.599], [0.0, 6.11, 5.599], [3.056, 9.166, 5.599], [3.056, 3.055, 5.599], [3.056, 6.11, 5.599], [6.111, 9.166, 5.599], [6.111, 3.055, 5.599], [6.111, 6.11, 5.599], [0.0, 0.0, 7.687], [0.0, 3.055, 7.687], [0.0, 6.111, 7.687], [3.055, 0.0, 7.687], [3.055, 3.055, 7.687], [3.055, 6.111, 7.687], [6.111, 0.0, 7.687], [6.111, 3.055, 7.687], [6.111, 6.111, 7.687], [1.528, 1.528, 7.687], [1.528, 4.583, 7.687], [1.528, 7.638, 7.687], [4.583, 1.528, 7.687], [4.583, 4.583, 7.687], [4.583, 7.638, 7.687], [7.638, 1.528, 7.687], [7.638, 4.583, 7.687], [7.638, 7.638, 7.687], [1.526, 1.53, 9.853], [1.52, 4.59, 9.851], [1.521, 7.631, 9.852], [4.583, 1.528, 9.84], [4.585, 4.585, 9.853], [4.581, 7.638, 9.854], [7.64, 1.526, 9.854], [7.645, 4.591, 9.851], [7.646, 7.632, 9.852], [-0.0, -0.001, 9.817], [-0.0, 3.056, 9.816], [-0.0, 6.111, 9.778], [3.06, 0.005, 9.821], [3.061, 3.051, 9.821], [3.055, 6.111, 9.816], [6.105, 0.005, 9.821], [6.106, 3.05, 9.821], [6.111, 6.111, 9.816], [9.171, 0.002, 12.069], [9.161, 3.054, 12.068], [9.165, 6.111, 12.334], [3.05, -0.005, 12.067], [3.05, 3.062, 12.063], [3.057, 6.106, 12.069], [6.116, -0.005, 12.068], [6.116, 3.062, 12.063], [6.109, 6.116, 12.068], [1.521, 1.533, 11.919], [1.533, 4.578, 11.9], [1.533, 7.644, 11.902], [4.583, 1.528, 11.916], [4.588, 4.59, 11.918], [4.578, 7.632, 11.921], [7.644, 1.523, 11.92], [7.633, 4.578, 11.901], [7.632, 7.644, 11.902], [12.179, 9.36, 14.6], [9.185, 8.736, 14.541], [11.796, 15.259, 14.54], [9.156, 12.643, 14.538], [6.127, 12.05, 14.594], [15.097, 9.142, 14.604], [6.542, 15.289, 14.538], [12.41, 12.264, 14.593], [13.762, 10.664, 17.411], [11.566, 8.47, 17.149], [13.75, 15.281, 16.42], [11.557, 12.843, 17.154], [9.173, 10.707, 16.418], [6.82, 8.469, 17.147], [9.167, 15.265, 17.087], [6.756, 12.889, 17.154], [11.46, 10.686, 19.446], [9.168, 8.394, 19.446], [11.46, 15.269, 19.446], [9.168, 12.977, 19.446], [6.877, 10.686, 19.446], [13.751, 8.394, 19.446], [6.877, 15.269, 19.446], [13.751, 12.977, 19.446], [13.751, 10.686, 21.757], [11.46, 8.394, 21.757], [13.751, 15.269, 21.757], [11.46, 12.977, 21.757], [9.168, 10.686, 21.757], [6.877, 8.394, 21.757], [9.168, 15.269, 21.757], [6.877, 12.977, 21.757]]}, "notes_on_the_results": {"warnings": ["The first layer's atoms have moved sideways against one another by 1.1 Å in rms, so that layer has turned or rearranged under the rest of the film, and the results are for that structure. In PET-MAD this placing takes 2.40 J/m² to part, against a median of 2.39 for all 16.", "The ceramic's top, from which the height is taken, is at its highest C, and 0.30 Å above the bare face's. Of the atoms in its outer 1 Å, 1 of 9 C has risen by 0.31 Å. The rest have kept their heights within 0.1 Å."]}, "run_times": ["search of a film's placings with PET-MAD (104 atoms): 90 s on 16 vCPUs (AMD EPYC).", "r²SCAN+rVV10 relaxation of a slab, 4 runs (32 to 104 atoms): 705 to 4,914 s each on 16 vCPUs (AMD EPYC).", "r²SCAN+rVV10 relaxation of a slab, 2 runs (72 atoms): 102 to 226 s each on 16 vCPUs (AMD EPYC, Intel Xeon)."]}